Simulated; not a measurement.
{"formula": "SrWON2", "space_group": "P1", "property": "point defect", "of": {"defect": "O vacancy", "site": ["O", "1a", 0.4949, 0.0039, 0.036]}, "method": {"name": "r²SCAN supercell at one k-point, searched from several starting structures in PBEsol, corrected for its size, and set against HSE06's band edges", "program": "VASP 6.6.1, with our DFT code for the band edges and the permittivity, and pydefect 0.10.1 for the correction", "known_error": "Seven anion vacancies' levels were 0.6 eV from measured ones on average; formation energies were 0.5 eV off for Schottky and Frenkel pairs, nearly all in halides, and a like calculation of neutral oxygen vacancies was 0.8 eV off."}, "caution": "Some of these results are doubtful; see the notes after them.", "values": {"host_band_gap_eV": 1.41, "stable_charges": [2, 0], "further_charges_may_be_stable": true, "transition_levels": [{"charges": "+2/0", "above_valence_band_eV": 1.18, "below_conduction_band_eV": 0.22}], "formation_energy_with_fermi_level_at_valence_band_top_eV": {"+2": -2.22, "+1": -0.93, "0": 0.15}, "formation_energy_with_fermi_level_in_mid_gap_eV": -0.81, "growth_for_these_energies": {"chemical_potentials_from_elements_at_0_K_eV": {"O": -3.92}, "in_equilibrium_with": ["solid W₂N₃ from the Materials Project", "solid Sr₃W₂N₆ (structure by analogy)", "solid Sr₂W₂O₃N₃ from our own calculations"]}, "capture_of_a_carrier": {"charge_before": 0, "captures": "hole", "zero_phonon_line_eV": 1.08, "relaxation_energy_eV": 0.18, "mean_phonon_energy_meV": null, "huang_rhys_factor": null, "classical_barrier_to_nonradiative_capture_eV": null, "emission_peak_if_radiative_eV": 0.9, "emission_width_at_300_K_eV": 0.23}}, "structure": {"cell": {"a": 5.613, "b": 5.664, "c": 9.802, "alpha": 74.53, "beta": 73.71, "gamma": 60.72}, "sites": [["Sr", "1a", 0, 0, 0], ["Sr", "1a", 0.2345, 0.2729, 0.2445], ["Sr", "1a", 0.4874, 0.5349, 0.4836], ["Sr", "1a", 0.7432, 0.7678, 0.7451], ["W", "1a", 0.1028, 0.1576, 0.6115], ["W", "1a", 0.386, 0.3946, 0.8575], ["W", "1a", 0.6352, 0.6164, 0.1075], ["W", "1a", 0.8409, 0.9211, 0.3731], ["O", "1a", 0.2469, 0.7507, 0.2658], ["O", "1a", 0.2693, 0.1867, 0.7797], ["O", "1a", 0.4949, 0.0039, 0.036], ["O", "1a", 0.773, 0.7159, 0.2675], ["N", "1a", 0.0091, 0.5044, 0.5214], ["N", "1a", 0.2609, 0.7146, 0.7431], ["N", "1a", 0.4762, 0.5272, 0.0013], ["N", "1a", 0.5114, 1.0057, 0.5053], ["N", "1a", 0.7396, 0.2472, 0.2466], ["N", "1a", 0.7596, 0.2258, 0.7665], ["N", "1a", 0.9836, 0.507, 1.0007], ["N", "1a", 0.9972, 0.029, 0.4967]], "relaxed_in": "r²SCAN", "starting_structure": "a calculated one from the Open Quantum Materials Database"}, "ground_state": {"method": "r²SCAN", "program": "our DFT code", "energy_above_hull_meV_per_atom": 0, "magnetic_order": "none"}, "notes_on_the_results": {"notes": ["Charges from +2 to 0 were calculated, in a supercell of 60 atoms whose images lie 9.7 Å apart. There, at one mean-value k-point, away from Γ, VASP relaxed nine defect structures with PBEsol, and then, with r²SCAN, the best at each charge that the defect held. A relaxation stops, often at its first step in the second functional, once it is predicted to gain under 4 meV more in the first or 8 meV in the second, and that gain is counted. One that runs out of steps may have up to 50 meV left. The size correction (after Kumagai and Oba) uses a static permittivity of 26 to 74 by axis. Of three sites it is on the one that is lowest at a charge of +2, by 0.07 and 0.30 eV in PBEsol. Its other charges were started only there, and on another site its levels may differ. Of the four sites that O has, only three were calculated.", "Aligned by the mean electrostatic potential, HSE06's valence-band top lies 0.45 eV below r²SCAN's, and its conduction-band bottom 0.13 eV above r²SCAN's, whose gap is 0.82 eV with the supercell's settings. These values leave out spin–orbit coupling, which narrows the ground state's gap by 0.02 eV. Unless it is said below, a deep level stays put while those edges move, so its depth changes by that edge's shift.", "The level (+2/0) takes more than one electron at once (negative U), and there the charge +1 lies 0.10 eV higher.", "At a charge of +2, its 2 nearest W (at first 1.93 to 2.35 Å away) move about 0.15 Å outwards. At a charge of 0, its 2 nearest W (at first 1.93 to 2.35 Å away) move about 0.15 Å outwards.", "By these energies the crystal can't form from N₂ and O₂ at 1000 K and 1 bar (−1.03 eV for N and −1.10 eV for O), so the growth that needs the least of those gases is taken, whether or not it is the best.", "At a charge of 0 the defect can capture a hole from the valence-band top, which frees 1.08 eV. The atoms then move, by 1.0 amu^½ Å in mass-weighted distance, and give 0.18 eV to phonons, so the emission peaks at 0.90 eV. Of that relaxation, 0.11 eV is the correction for the cell's size, mostly for the ions' polarisation beyond it. The motion and its forces are only those within the cell. They relax too little within the cell for the phonons' energy to be told from noise, but by a classical estimate the band is 0.23 eV wide at half its height at 300 K. As it came, that energy is 62 meV, for a Huang–Rhys factor of 3.0, which is only for information. The two states' parabolas cross 1.1 eV up, which is the classical barrier to capture without light. Any error in HSE06's gap passes into these energies. This capture is at the level (+1/0), 1.08 eV above the valence-band top and 0.33 eV below the conduction-band bottom. That isn't among the levels above, since the state at a charge of +1 misses being stable by 0.10 eV where it comes nearest. In that state, with one unpaired electron and 67% of the atoms' spin on six W, its 2 nearest W (at first 1.93 to 2.35 Å away) move about 0.15 Å outwards. With so little relaxation the barrier can't be told from noise either. In our tests in GaN, this method's emission peaks were 0.15 to 0.9 eV too low.", "No run was made at a negative charge, since the search stops where PBEsol shows no level of the defect's own for more electrons, so such a state isn't ruled out.", "With the Fermi level less than 1.11 eV above the valence-band top its energy is below zero, so it would form until it had pushed the Fermi level back.", "The remaining notes are on the crystal's structure and ground state.", "At its size, the gap in r²SCAN is typically 20 to 40% too narrow, by our tests, and can be under half the real one."]}, "run_times": {"this_property": ["Our DFT code, r²SCAN single point (20 atoms, 32 k-points): 16 s on 4 vCPUs (AMD EPYC).", "Our DFT code, HSE06 single point with band energies (20 atoms, 75 k-points, bands at 1 k-point): 3.2 min on 32 vCPUs (AMD EPYC).", "Our DFT code, r²SCAN single point with band energies (20 atoms, 75 k-points, bands at 4 k-points): 12 s on 16 vCPUs (AMD EPYC).", "Our DFT code, r²SCAN DFPT Γ-point phonons, permittivity and Born charges with their ground state (20 atoms, 108 k-points, further k-points of its own for the field's response): 4.7 min on 16 vCPUs (AMD EPYC).", "pydefect, finite-size charge corrections, 10 runs: 2 to 3 s each on 4 vCPUs (AMD EPYC), summing to 21 s.", "Its runs, timed or not, include those on the perfect crystal, and any on an element, but not those behind its hull of competing phases."]}}